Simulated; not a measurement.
{"material": "amorphous SiO₂/largely crystalline HfO₂ with an oxide layer of 50% Ge and 50% Ho", "family": "dipole layers between amorphous silica and largely crystalline hafnia", "design": {"dopant": "Ho", "codopant": "Ge", "share": 50}, "added_cations_1e14_per_cm2": {"Ge": 3.63, "Ho": 3.63}, "method": "Learned potentials made this structure. NEP89 quenched the two films, and PET-MAD relaxed them, and then, with every mass set to 25 u, melted the middle of the stack at 5000 K, held it at 3200 K for 4.5 ps, cooled it to 1400 K in 9 ps and then to 100 K, and relaxed it. r²SCAN in our DFT code at 500 eV (PAW, Γ point, dipole correction) then relaxed it for up to 12 steps, towards 0.12 eV/Å. Atoms tagged 0 stayed where the potentials put them, and those tagged 2 moved as one body. The undoped stacks' and crystalline oxides' values were calculated beforehand in our DFT code, with the same PAW files. A threshold shift is the vacuum step of a blank, which is the same stack with a layer of HfO₂, less this stack's. The learned potential is poor for open 4f shells, so it melted Y in place of Ho, and only the DFT relaxation tells the two apart. There Ho is trivalent, with its 4f electrons held in the core, so their levels are left out of the gap.", "check_against_measurements": "This method missed its check: for six elements, differences between mean shifts were 0.32 V off, where 0.25 was allowed and predicting no change gives 0.44. That supports a large change's direction, and not its size. The other quantities are unchecked. No measured shift was compared for Ge. No measured shift was compared for Ho.", "limits": "There is no silicon channel, gate metal or fixed charge, and the layer was put at the interface by hand. The potentials have no explicit long-range electrostatics. PET-MAD's energies favour large dipoles more than r²SCAN's do, so it probably exaggerates differences between layers. The slab's free faces can set its gap. The melt's height is fixed by an assumed volume for each oxide, which the added thickness mostly repeats.", "note": "This is one small glass. Its step scatters from glass to glass by 0.6 to 1.2 V, depending on the layer, so only the mean of many is a prediction. A state's shares are as our DFT code divides it among the atoms, and another division would give other shares.", "caution": "Some of these results are doubtful; see the notes after them.", "zero_of_the_shifts": "The blank only adds HfO₂ to HfO₂, which should shift nothing, yet its vacuum step lies 0.26 ± 0.05 V from that of the stack with no layer, for an unknown cause. So the zero of these shifts is unsure by about that much, and those from the blank were mostly more negative than the measured ones. This layer's mean shift is negative from the blank and positive from the stack with no layer, so the calculation doesn't show which way it moves a threshold.", "threshold_shift_of_all_cells_V": {"mean": -0.225, "standard_error": 0.069, "cells": 126, "mean_from_the_stack_with_no_layer": 0.033}, "r2SCAN": {"vacuum_step_hafnia_less_silica_eV": -1.926, "slab_gap_eV": 3.613, "highest_filled_state_shares": {"O": 0.96, "Si": 0.04, "Hf": 0.0, "Ho": 0.01, "Ge": 0.0}, "lowest_empty_state_shares": {"O": 0.54, "Si": 0.02, "Hf": 0.27, "Ho": 0.02, "Ge": 0.15}, "threshold_shift_V": 0.236, "largest_force_left_eV_per_angstrom": 0.082, "dopants": {"Ge": {"effective_coordination_number": 3.97, "oxygen_bond_angstrom": 1.753, "share_of_its_oxygens_on_Si": 0.14, "share_of_its_oxygens_on_Hf": 0.71}, "Ho": {"effective_coordination_number": 5.53, "oxygen_bond_angstrom": 2.229, "share_of_its_oxygens_on_Si": 0.29, "share_of_its_oxygens_on_Hf": 0.76}}, "Si_O_Si_bridges": 41, "oxygens_on_one_Si": 14, "O_O_bonds": 0}, "structure_from_the_learned_potentials": {"cell_angstrom": [10.5, 10.5, 29.0], "elements": "O O O O O O O O O Si O O Si Si O Si Si Si O O O O O O O Si O O O O O Si O O O O O O O O O O Si Si Si O Si O O O Si O O O Si Si O O Si Si Si O Si O Si Si O O Si O Si Si O Hf O O O O O O O Hf Hf O O O Hf Hf O Hf O O O Hf Hf O Hf O O O Hf O O O O O O Hf O O O O Hf O O Hf O Hf Hf O O O O Hf O Hf O O O O O Hf O Hf Hf O Hf Hf O Hf O Hf O O O O Ho O O O Ge O O Ho Ho O Ge O O O O O Ge Ho Ge O", "tags": "1001000100101011101011011101100011011110001100100000001011101111101100002221211212211121211222111111121212112122211111221221121112222212212221221111111111111111111111", "positions_angstrom": [[2.352, 2.463, 10.252], [7.977, 2.748, 6.89], [0.426, 9.484, 7.472], [2.594, 9.824, 12.819], [2.584, 2.646, 5.762], [4.185, 0.449, 6.223], [9.515, 9.741, 5.285], [1.694, 5.586, 9.985], [2.039, 4.202, 7.788], [7.746, 1.691, 8.085], [0.205, 9.267, 12.109], [6.371, 1.012, 7.628], [2.564, 1.092, 9.499], [0.568, 9.525, 5.846], [6.111, 0.848, 15.04], [5.281, 5.041, 9.747], [1.654, 5.983, 11.545], [9.56, 9.828, 8.26], [6.495, 10.211, 10.271], [1.297, 8.131, 5.348], [8.683, 6.152, 10.067], [4.103, 0.578, 9.727], [8.597, 4.931, 5.648], [8.507, 8.036, 11.823], [7.548, 2.031, 9.696], [1.333, 4.114, 14.135], [0.085, 3.268, 6.26], [8.248, 5.455, 12.479], [5.531, 6.32, 10.763], [8.351, 9.051, 7.504], [9.152, 0.88, 8.09], [5.559, 10.349, 6.881], [6.666, 1.529, 12.248], [0.152, 6.473, 11.864], [2.138, 6.81, 7.524], [1.676, 10.483, 10.332], [9.649, 9.164, 9.708], [4.66, 2.231, 13.548], [2.993, 6.849, 11.83], [9.245, 4.48, 8.232], [2.243, 1.184, 7.914], [7.773, 6.522, 7.599], [9.036, 6.523, 11.571], [4.573, 7.308, 11.62], [9.147, 3.828, 6.724], [1.614, 5.299, 5.465], [6.25, 1.92, 13.77], [8.038, 7.598, 5.262], [1.598, 0.23, 5.512], [6.657, 4.666, 8.859], [1.607, 3.85, 6.27], [4.051, 5.562, 8.782], [10.165, 6.702, 6.628], [6.602, 9.758, 5.742], [7.317, 0.952, 10.904], [1.216, 6.734, 6.189], [0.787, 1.268, 12.588], [6.58, 5.801, 15.008], [5.055, 9.769, 9.686], [2.69, 1.112, 6.345], [5.912, 7.298, 14.6], [5.174, 7.368, 13.144], [9.327, 9.322, 11.276], [4.5, 8.66, 10.732], [1.325, 10.421, 11.914], [8.066, 5.465, 8.78], [4.84, 3.858, 10.717], [8.685, 0.279, 11.445], [8.619, 6.443, 6.226], [5.19, 9.317, 8.113], [2.451, 5.576, 8.536], [8.099, 9.102, 5.892], [5.541, 4.069, 21.92], [4.072, 7.569, 23.307], [2.776, 2.322, 23.682], [1.587, 2.326, 20.062], [5.218, 9.319, 23.733], [6.859, 5.71, 20.12], [4.191, 0.48, 17.416], [8.071, 4.07, 21.73], [4.156, 9.394, 19.481], [6.658, 5.819, 22.211], [1.407, 2.322, 22.208], [7.218, 3.126, 14.249], [9.539, 4.873, 18.813], [3.693, 9.402, 15.293], [1.408, 9.321, 22.205], [5.784, 5.814, 17.187], [10.469, 2.319, 23.734], [3.105, 0.587, 19.477], [0.31, 6.887, 17.175], [2.777, 9.324, 23.68], [2.775, 5.825, 23.681], [4.071, 0.569, 23.31], [0.498, 9.047, 18.293], [1.639, 0.405, 18.129], [2.777, 3.939, 19.593], [2.444, 8.206, 17.8], [7.687, 6.544, 17.523], [6.65, 4.09, 17.837], [4.453, 8.937, 17.228], [2.822, 7.571, 21.723], [2.092, 5.833, 19.993], [5.216, 5.818, 23.733], [1.558, 9.082, 20.055], [8.026, 5.822, 23.687], [6.746, 2.299, 19.986], [8.285, 4.803, 14.264], [0.291, 4.071, 21.921], [4.968, 7.152, 18.565], [0.292, 7.571, 21.92], [10.47, 9.321, 23.733], [9.322, 7.57, 23.313], [10.231, 3.772, 14.143], [1.219, 7.806, 14.6], [7.85, 4.032, 19.579], [6.409, 9.043, 17.33], [7.605, 10.061, 15.883], [4.07, 4.068, 23.311], [8.072, 0.57, 21.728], [8.834, 0.49, 14.586], [8.028, 2.322, 23.688], [8.073, 7.569, 21.729], [10.477, 1.496, 14.517], [9.353, 6.332, 14.962], [6.659, 2.321, 22.213], [6.894, 9.675, 20.143], [9.236, 2.454, 19.485], [4.085, 2.386, 19.363], [2.821, 0.571, 21.724], [5.543, 0.571, 21.921], [9.324, 0.569, 23.311], [0.293, 0.57, 21.917], [1.407, 5.822, 22.207], [3.092, 7.614, 19.61], [5.218, 2.32, 23.737], [6.659, 9.32, 22.21], [8.045, 0.709, 19.544], [5.545, 7.57, 21.92], [9.321, 4.07, 23.314], [8.027, 9.323, 23.686], [0.275, 1.953, 18.286], [2.819, 4.071, 21.726], [10.469, 5.821, 23.735], [9.798, 0.071, 18.798], [1.728, 3.518, 17.839], [7.065, 7.787, 19.354], [3.821, 5.017, 17.848], [2.063, 2.69, 14.322], [1.398, 0.156, 15.148], [9.381, 6.414, 18.113], [6.951, 8.514, 14.744], [4.138, 3.056, 16.227], [3.384, 3.037, 11.938], [3.585, 1.197, 15.206], [1.852, 4.698, 12.644], [10.286, 7.6, 15.596], [9.606, 9.024, 16.384], [10.326, 2.109, 16.425], [4.861, 7.202, 15.897], [7.442, 0.889, 17.602], [1.963, 5.022, 15.363], [2.177, 9.242, 14.438], [5.645, 2.138, 17.761], [2.851, 4.166, 16.626], [9.415, 7.873, 19.105]]}, "structure_after_r2SCAN": {"cell_angstrom": [10.5, 10.5, 29.0], "elements": "O O O O O O O O O Si O O Si Si O Si Si Si O O O O O O O Si O O O O O Si O O O O O O O O O O Si Si Si O Si O O O Si O O O Si Si O O Si Si Si O Si O Si Si O O Si O Si Si O Hf O O O O O O O Hf Hf O O O Hf Hf O Hf O O O Hf Hf O Hf O O O Hf O O O O O O Hf O O O O Hf O O Hf O Hf Hf O O O O Hf O Hf O O O O O Hf O Hf Hf O Hf Hf O Hf O Hf O O O O Ho O O O Ge O O Ho Ho O Ge O O O O O Ge Ho Ge O", "tags": "1001000100101011101011011101100011011110001100100000001011101111101100002221211212211121211222111111121212112122211111221221121112222212212221221111111111111111111111", "positions_angstrom": [[2.423, 2.592, 10.158], [7.977, 2.748, 6.89], [0.426, 9.484, 7.472], [2.688, 10.105, 12.692], [2.584, 2.646, 5.762], [4.185, 0.449, 6.223], [9.515, 9.741, 5.285], [1.689, 5.648, 9.964], [2.039, 4.202, 7.788], [7.746, 1.691, 8.085], [0.212, 9.58, 12.17], [6.371, 1.012, 7.628], [2.61, 1.192, 9.466], [0.568, 9.525, 5.846], [6.186, 1.253, 14.992], [5.289, 5.086, 9.752], [1.679, 6.186, 11.469], [9.56, 9.828, 8.26], [6.504, 10.328, 10.285], [1.297, 8.131, 5.348], [8.701, 6.253, 10.012], [4.142, 0.68, 9.68], [8.597, 4.931, 5.648], [8.545, 8.203, 11.808], [7.547, 2.128, 9.654], [1.382, 4.482, 14.085], [0.085, 3.268, 6.26], [8.319, 5.638, 12.422], [5.554, 6.418, 10.705], [8.351, 9.051, 7.504], [9.152, 0.88, 8.09], [5.559, 10.349, 6.881], [6.714, 1.758, 12.208], [0.198, 6.742, 11.757], [2.138, 6.81, 7.524], [1.667, 10.627, 10.279], [9.701, 9.238, 9.735], [4.654, 2.468, 13.447], [3.032, 7.012, 11.758], [9.245, 4.48, 8.232], [2.243, 1.184, 7.914], [7.773, 6.522, 7.599], [9.077, 6.705, 11.488], [4.615, 7.436, 11.54], [9.147, 3.828, 6.724], [1.614, 5.299, 5.465], [6.261, 2.261, 13.673], [8.038, 7.598, 5.262], [1.598, 0.23, 5.512], [6.657, 4.666, 8.859], [1.607, 3.85, 6.27], [4.051, 5.562, 8.782], [10.165, 6.702, 6.628], [6.602, 9.758, 5.742], [7.318, 1.094, 10.886], [1.216, 6.734, 6.189], [0.981, 1.6, 12.491], [6.714, 6.226, 14.931], [5.085, 9.873, 9.654], [2.69, 1.112, 6.345], [6.032, 7.696, 14.457], [5.241, 7.601, 13.043], [9.364, 9.5, 11.285], [4.505, 8.776, 10.67], [1.373, 10.672, 11.858], [8.066, 5.465, 8.78], [4.834, 3.97, 10.79], [8.698, 0.444, 11.409], [8.619, 6.443, 6.226], [5.19, 9.317, 8.113], [2.451, 5.576, 8.536], [8.099, 9.102, 5.892], [5.737, 4.623, 21.672], [4.268, 8.123, 23.06], [2.972, 2.876, 23.435], [1.798, 2.867, 19.835], [5.414, 9.873, 23.485], [7.03, 6.23, 19.859], [4.396, 0.968, 17.27], [8.267, 4.624, 21.482], [4.328, 9.91, 19.291], [6.854, 6.373, 21.963], [1.603, 2.876, 21.96], [7.174, 3.52, 14.134], [9.749, 5.394, 18.63], [3.858, 9.855, 15.157], [1.604, 9.875, 21.958], [5.987, 6.309, 17.051], [10.665, 2.873, 23.486], [3.317, 1.122, 19.237], [0.489, 7.366, 16.952], [2.973, 9.878, 23.432], [2.971, 6.379, 23.434], [4.267, 1.123, 23.062], [0.698, 9.585, 18.042], [1.852, 0.958, 17.885], [2.987, 4.47, 19.358], [2.628, 8.734, 17.575], [7.897, 7.054, 17.341], [6.893, 4.566, 17.569], [4.653, 9.414, 17.068], [3.017, 8.125, 21.475], [2.267, 6.364, 19.764], [5.412, 6.372, 23.485], [1.73, 9.624, 19.811], [8.222, 6.376, 23.439], [6.93, 2.825, 19.728], [8.36, 5.117, 14.229], [0.487, 4.626, 21.673], [5.138, 7.668, 18.419], [0.488, 8.125, 21.672], [10.666, 9.875, 23.485], [9.518, 8.124, 23.065], [10.29, 4.124, 14.092], [1.386, 8.172, 14.456], [8.045, 4.552, 19.337], [6.617, 9.482, 17.184], [7.736, 10.481, 15.698], [4.266, 4.622, 23.063], [8.268, 1.125, 21.481], [8.909, 0.959, 14.393], [8.224, 2.876, 23.44], [8.269, 8.124, 21.481], [10.6, 1.854, 14.404], [9.469, 6.718, 14.766], [6.855, 2.875, 21.965], [7.086, 10.205, 19.909], [9.421, 2.972, 19.293], [4.292, 2.927, 19.11], [3.017, 1.125, 21.476], [5.739, 1.125, 21.673], [9.52, 1.123, 23.064], [0.489, 1.125, 21.669], [1.603, 6.376, 21.959], [3.265, 8.133, 19.39], [5.414, 2.874, 23.49], [6.855, 9.874, 21.962], [8.237, 1.23, 19.306], [5.741, 8.124, 21.672], [9.517, 4.624, 23.067], [8.223, 9.877, 23.438], [0.464, 2.476, 18.11], [3.015, 4.625, 21.478], [10.665, 6.375, 23.488], [10.004, 0.597, 18.574], [1.906, 4.03, 17.618], [7.282, 8.311, 19.144], [4.016, 5.516, 17.644], [2.116, 3.068, 14.326], [1.51, 0.496, 15.05], [9.588, 6.936, 17.928], [7.036, 8.943, 14.546], [4.31, 3.527, 16.035], [3.274, 3.199, 11.914], [3.642, 1.613, 15.187], [1.847, 4.917, 12.552], [10.4, 8.005, 15.372], [9.715, 9.451, 16.129], [10.438, 2.53, 16.273], [5.014, 7.662, 15.775], [7.617, 1.358, 17.384], [2.091, 5.473, 15.185], [2.342, 9.607, 14.335], [5.858, 2.637, 17.508], [3.046, 4.658, 16.421], [9.626, 8.411, 18.892]]}, "notes_on_the_results": {"known_limit": "Where our DFT code holds a lanthanide's 4f shell in the core, it uses pslibrary's PAW files with an added f projector. That projector was set by agreement with VASP, so a repeat in VASP isn't wholly independent. "}, "run_times": ["melt and quench of 2 cells with the learned potential PET-MAD, 64 runs (166 atoms): 2,345 to 5,804 s each on 4 vCPUs (AMD EPYC, Intel Xeon).", "r²SCAN relaxation in our DFT code, 127 runs (166 atoms): 104 to 1,293 s each on 16 vCPUs (AMD EPYC, Intel Xeon).", "HSE06 single point in our DFT code, 4 runs (166 atoms): 643 to 992 s each on 16 vCPUs (AMD EPYC)."]}